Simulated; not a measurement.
{"formula": "ErBiW2O9", "space_group": "Pnma", "property": "a calculation that gave no result", "of": "the f ion's valence, multiplet and levels, and the gap that they leave", "method": {"name": "the Hubbard-I limit, starting from the crystal as relaxed in r²SCAN", "program": "Elk 10.2.4", "in_general": "All-electron PBEsol holds the f electrons in the core. Half an electron more or fewer gives the energy to gain or lose one. The free ion's multiplets are added, scaled to the lanthanides' measured spectra and ionisation energies (NIST). Mixing, crystal field and relaxation are left out. The loss energy is within 0.4 eV of EuO's and Ce₂O₃'s measured gaps, the gain energy 1 eV under Eu₂O₃'s (arXiv:1203.6771, cond-mat/0503667). Elk gives the crystal's levels, Quantum ESPRESSO 7.5 the free ion's level and orbital, and TRIQS its multiplets. Our own scripts integrate the orbital's repulsion, add these up and choose the valence.", "caveats": ["Our PAW files hold the 4f electrons of Er in the core, as those of a trivalent ion, so its 4f moments and levels are left out unless a method treats that shell by name."]}, "notes": ["Its times may leave out other runs that it had begun."], "structure": {"cell": {"a": 31.866, "b": 5.627, "c": 3.935}, "sites": [["Er", "4c", 0.1678, 0.25, 0.2371], ["Bi", "4c", 0.0277, 0.25, 0.7872], ["W", "4c", 0.2937, 0.25, 0.2957], ["W", "4c", 0.4199, 0.25, 0.7906], ["O", "4c", 0.2387, 0.25, 0.229], ["O", "4c", 0.2975, 0.25, 0.7482], ["O", "4c", 0.426, 0.25, 0.2453], ["O", "8d", 0.0292, 0.5213, 0.2383], ["O", "8d", 0.1141, 0.5012, 0.2366], ["O", "8d", 0.1788, 0.0283, 0.7326]], "relaxed_in": "r²SCAN", "starting_structure": "a calculated one from the Materials Project"}, "notes_on_the_results": {"notes": ["It stopped with an error."]}, "run_times": {"this_calculation": ["Elk, PBEsol all-electron ground state with f electrons in the core, 2 runs (52 atoms): 5.6 to 6.9 h each on 16 vCPUs (Intel Xeon).", "Elk, PBEsol all-electron ground state with f electrons in the core, unfinished (52 atoms): 38 min on 32 vCPUs (AMD EPYC).", "Together these used 221 vCPU-hours."]}}